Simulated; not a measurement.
{"formula": "KPdPS4", "space_group": "P4_2/mnm", "property": "spin–orbit splittings at the band edges", "method": {"name": "r²SCAN with spin–orbit coupling", "program": "dft", "known_error": "In our tests on 11 semiconductors with no atom heavier than tellurium, r²SCAN's split-off energies were typically 5% under the measured ones (in Carrier and Wei, arXiv:cond-mat/0403409), while its gaps are usually too narrow, and its spin splittings have had only one test against measurement (Sakano et al., arXiv:1205.3005)."}, "notes": ["The bands, and so the gap, were made self-consistent with spin–orbit coupling, with no atom moved.", "The crystal has an inversion, which with time reversal keeps every level twofold, so no band's spins are split.", "The remaining notes are on the crystal's structure and ground state.", "A real form can lie above another if it is made at high pressure or temperature. DFT can also misrank two forms, as r²SCAN puts rutile above anatase, and hcp Co above bcc.", "The gap in r²SCAN+rVV10 is typically 20 to 30% too narrow, by our tests."], "values": {"r²SCAN_gap_without_the_coupling_eV": 1.66, "r²SCAN_gap_with_the_coupling_eV": 1.65, "valence_top_at": "Γ", "conduction_bottom_at": "Γ", "valence_spin_splitting_meV": 0, "valence_spin_splitting_coefficient_α_eV_Å": 0, "conduction_spin_splitting_meV": 0, "conduction_spin_splitting_coefficient_α_eV_Å": 0}, "structure": {"cell": {"a": 8.573, "c": 10.378}, "sites": [["K", "4d", 0, 0.5, 0.25], ["Pd", "2a", 0, 0, 0], ["Pd", "2b", 0, 0, 0.5], ["P", "4f", 0.2492, 0.2492, 0], ["S", "8i", 0.2288, 0.4873, 0], ["S", "8j", 0.1426, 0.1426, 0.1524]], "relaxed_in": "r²SCAN+rVV10", "starting_structure": "a calculated one from the Materials Project"}, "ground_state": {"method": "r²SCAN+rVV10", "program": "dft", "energy_above_hull_meV_per_atom": 8, "magnetic_order": "none"}, "notes_on_the_results": {"notes": ["Without the coupling, neither edge is a threefold level that lies clear of the other bands, so no split-off energy is given.", "The remaining notes are on the crystal's structure and ground state.", "The crystal lies 8 meV per atom above another structure of this formula, one from OQMD in space group I4/mcm."]}, "run_times": {"this_property": ["r²SCAN single point, 2 runs (28 atoms): 18 s (3×3×3 k-mesh) and 27 s (54 k-points) on 4 vCPUs (AMD EPYC).", "r²SCAN single point with band energies, 2 runs (28 atoms, 3×3×3 k-mesh): 11 s (bands at 10 k-points) and 13 s (bands at 16 k-points) on 16 vCPUs (AMD EPYC).", "r²SCAN+SOC single point with band energies (28 atoms, 3×3×3 k-mesh, with a search for the band edges over many further k-points): 32 s on 16 vCPUs (AMD EPYC).", "Together these used 18 vCPU-minutes."]}}